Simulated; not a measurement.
{"formula": "LaScZn2", "space_group": "P4/mmm", "property": "magnetic moments under pressure", "method": {"name": "r²SCAN, from cells of slightly less and more volume with the shape and atoms relaxed, at 0 K", "program": "dft", "known_error": "In our tests of r²SCAN on three strongly magnetic metals, the net moment's fall with pressure was within 12% of the measured one in two of them, but three times too small in YFe₂, and in 29 crystals whose d ln m/d ln V was 1 or more, another meta-GGA found no magnetic order in half, and typically differed by a factor of two in the rest."}, "caution": "Some of these results are doubtful; see the notes after them.", "structure": {"cell": {"a": 3.493, "c": 7.264}, "sites": [["La", "1a", 0, 0, 0], ["Sc", "1b", 0, 0, 0.5], ["Zn", "2h", 0.5, 0.5, 0.3003]], "relaxed_in": "r²SCAN", "starting_structure": "a calculated one from the Alexandria database"}, "values": {"log_moment_slope_with_log_volume": null, "hydrostatic_bulk_modulus_GPa": 61.3}, "ground_state": {"method": "r²SCAN", "program": "dft", "energy_above_hull_meV_per_atom": 26, "magnetic_order": "ferromagnetic", "kind_of_order_is_decided_in_this_method": false}, "notes_on_the_results": {"notes": ["With 2% less and more volume (steps of 0.02 in ln V), and the shape and atoms relaxed, in the same magnetic order, the pressure changes by +1.27 and −1.18 GPa, which is a bulk modulus of 61.3 GPa. Each 1% of volume changes a by 0.38% and c by 0.24%.", "The integral of the spin density's size, which is 0.13 μB per atom, changes by −5.34% when squeezed and by +2.83% when stretched. Those make no single slope, as where the spin state changes. The squeezed side alone gives a d ln m/d ln V of 2.67 and the stretched side 1.42, and neither counts as a result.", "The remaining notes are on the crystal's structure and ground state.", "The magnetic order is undecided, since the lowest states are too close to rank with confidence. DFT often gives a metal weak moments that the real one lacks, so this one's may not be real."]}, "run_times": {"this_property": ["r²SCAN relaxation in a fixed cell, 7 runs (4 atoms, 2,352 k-points, spin-polarised): from 14 s (1 step) to 22 s (3 steps) on 16 vCPUs (AMD EPYC), summing to 2.1 min."]}}